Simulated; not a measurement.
{"material": "ZrO2 with Y on 12.5% of the cation sites and F on 6.25% of the anion sites, stress-free", "wanted": "its permittivity, stiffness and piezoelectric constants", "series": ["Fluorite oxides with 4 Y on cation sites and 4 F on anion sites, in a cell of 32 formula units, stress-free: the host changes", "ZrO2 with 4 X on cation sites and 4 F on anion sites, in a cell of 32 formula units, stress-free: the element X changes", "ZrO2 with n Y on cation sites and n F on anion sites, in a cell of 32 formula units, stress-free: the number n changes"], "method": "Plane-wave PAW DFT in our DFT code, at 0 K, in a neutral periodic cell of 32 formula units, Zr28Y4O60F4, with a smooth cutoff centred at 570 eV (510 in HSE06). Structures were searched with the learned potential PET-MAD, and relaxed on the forces of r²SCAN+rVV10. The cations are in one fixed quasi-random arrangement. Vacancies and guest anions are on the lowest sites that a search of each stress-free phase found. The search for the tetragonal phase leans against forms in which Hf and Zr lose their eighth bond, so such a form can lie lower. The cell's edges are relaxed and its angles held, but for the monoclinic one. Values in r²SCAN, PBEsol, LDA and HSE06 are each relaxed again in that functional, on its own lattice. Gaps are between the last filled and the first empty level on four k-points that include Γ, after a search for lower electronic states. Optical permittivities and Born charges are by perturbation theory, on k-points that our DFT code refines. The ions' harmonic response, the stiffness and the Berry phases are by finite differences on the k-point (¼, ¼, ¼), and in HSE06 on those four points.", "definitions": "Permittivities are relative and at fixed strain, stiffnesses are at fixed field, and piezoelectric constants are the proper ones. All are those of one domain, with no part from moving walls, hopping defects or a change of phase. Axes 1, 2 and 3 are x, y and z, which lie along or near each cell's a, b and c. In the polar phase a is the long axis, and c points along the polarisation as counted from the fluorite structure. The tetragonal phase has a cell like the fluorite's, and its fourfold axis is that of its largest shift, which is usually a. d33f is along c, with the plane across it clamped. A mean is a third of the trace. The effective polar frequency is that at which one vibration with all the Born charges' strength would give the ions' part of the permittivity. The shifts are means along axis 3, for a field or a strain along it, and linearity is tested only there. Coordinations are Hoppe's effective ones.", "known_errors": ["Mean errors of r²SCAN+rVV10 against measurements at room temperature, with marks that were set beforehand: monoclinic and polar fluorites' static permittivity, 17% on 4 values (mark 25%); bulk yttria-stabilised zirconia's static permittivity, 21% on 4 values (mark 20%) and 44% on 1 change with doping, which misses; doped tetragonal and cubic films' static permittivity, 41% on 6 values (mark 25%), which misses; yttria-stabilised zirconia's optical permittivity, 9% on 1 value (mark 10%).", "For HfO2 and its alloys alone, the sizes were off by these amounts: static permittivity −31 to +145% (8 values).", "For ZrO2 and its alloys alone, the sizes were off by these amounts: static permittivity −11 to +27% (6 values); optical permittivity +9% (1 value).", "Laboratories differ by up to about half on these permittivities. Stiffnesses, piezoelectric constants, strained films and uncompensated vacancies weren't checked against measurements.", "Against denser k-meshes, in one or two doped cells, the semilocal permittivities, stiffnesses and e33 moved by 0.2% at most, and the shears' e by under 2%, but the one k-point splits tetragonal HfO2's two equal principal values by up to 6%.", "In 16 polar cells VASP, along our DFT code's patterns of shifts, differed on average by 2.9% in the ions' part of ε33, 3.7% in e33 and 0.6% in C33.", "In 3 doped hafnias, the standard deviation between two or three quasi-random arrangements was 0 to 2% in the monoclinic phase's mean static permittivity, 1 to 5% in the polar one's, 18 to 39% in the tetragonal one's and 7 to 43% in e33.", "In 5 doped zirconias, the standard deviation between two or three quasi-random arrangements was 0 to 1% in the monoclinic phase's mean static permittivity, 1 to 10% in the polar one's, 2 to 7% in the tetragonal one's and 3 to 32% in e33."], "doubts": ["Some of these results are doubtful; see the notes after them."], "phases": {"polar orthorhombic (Pca2₁)": {"mean_static_permittivity": {"r²SCAN+rVV10": 23.7, "r²SCAN": 24.5, "PBEsol": 25.0, "LDA": 23.4, "HSE06": 23.7}, "static_permittivity_11_22_33": {"r²SCAN+rVV10": [20.6, 24.7, 25.9], "r²SCAN": [21.2, 25.7, 26.7], "PBEsol": [21.8, 26.5, 26.8], "LDA": [20.4, 24.6, 25.1], "HSE06": [20.5, 24.7, 25.9]}, "mean_optical_permittivity": {"r²SCAN+rVV10": 4.79, "r²SCAN": 4.77, "PBEsol": 5.21, "LDA": 5.2, "HSE06": 4.45}, "e33_C_per_m2": {"r²SCAN+rVV10": -1.37, "r²SCAN": -1.2, "PBEsol": -1.26, "LDA": -1.47, "HSE06": -1.12}, "e31_C_per_m2": {"r²SCAN+rVV10": -1.27, "r²SCAN": -1.5, "PBEsol": -1.22, "LDA": -0.87, "HSE06": -1.63}, "e32_C_per_m2": {"r²SCAN+rVV10": -1.49, "r²SCAN": -1.47, "PBEsol": -1.4, "LDA": -1.34, "HSE06": -1.42}, "e15_C_per_m2": {"r²SCAN+rVV10": -0.17, "r²SCAN": -0.23, "PBEsol": -0.18, "LDA": -0.1, "HSE06": -0.26}, "e24_C_per_m2": {"r²SCAN+rVV10": 0.66, "r²SCAN": 0.65, "PBEsol": 0.68, "LDA": 0.71, "HSE06": 0.57}, "d33_pm_per_V": {"r²SCAN+rVV10": -2.4, "r²SCAN": -1.7, "PBEsol": -2.2, "LDA": -3.1, "HSE06": -1.3}, "d31_pm_per_V": {"r²SCAN+rVV10": -1.8, "r²SCAN": -3.0, "PBEsol": -1.8, "LDA": -0.2, "HSE06": -3.6}, "d32_pm_per_V": {"r²SCAN+rVV10": -2.5, "r²SCAN": -2.4, "PBEsol": -2.5, "LDA": -2.3, "HSE06": -2.0}, "d15_pm_per_V": {"r²SCAN+rVV10": -2.1, "r²SCAN": -3.0, "PBEsol": -2.4, "LDA": -1.1, "HSE06": -3.4}, "d24_pm_per_V": {"r²SCAN+rVV10": 8.3, "r²SCAN": 8.3, "PBEsol": 9.2, "LDA": 8.9, "HSE06": 7.0}, "d33f_pm_per_V": {"r²SCAN+rVV10": -3.85, "r²SCAN": -3.33, "PBEsol": -3.63, "LDA": -4.07, "HSE06": -3.01}, "C11_C22_C33_GPa": {"r²SCAN+rVV10": [359, 366, 359], "r²SCAN": [340, 365, 362], "PBEsol": [346, 355, 349], "LDA": [379, 374, 364], "HSE06": [336, 378, 375]}, "C23_C13_C12_GPa": {"r²SCAN+rVV10": [126, 112, 142], "r²SCAN": [126, 104, 133], "PBEsol": [125, 111, 139], "LDA": [134, 128, 158], "HSE06": [128, 100, 130]}, "C44_C55_C66_GPa": {"r²SCAN+rVV10": [80, 81, 112], "r²SCAN": [79, 76, 107], "PBEsol": [75, 77, 106], "LDA": [80, 84, 115], "HSE06": [81, 75, 107]}, "Hill_bulk_and_shear_moduli_GPa": {"r²SCAN+rVV10": [205, 100], "r²SCAN": [199, 97], "PBEsol": [200, 95], "LDA": [217, 101], "HSE06": [200, 99]}, "gap_eV": {"r²SCAN+rVV10": 4.4, "r²SCAN": 4.4, "PBEsol": 3.87, "LDA": 3.89, "HSE06": 5.56}, "lattice_constants_A": {"r²SCAN+rVV10": [5.296, 5.101, 5.137], "r²SCAN": [5.311, 5.112, 5.151], "PBEsol": [5.282, 5.09, 5.125], "LDA": [5.236, 5.054, 5.084], "HSE06": [5.295, 5.098, 5.138]}, "what_explains_them_in_r²SCAN+rVV10": {"volume_per_cation_site_A3": 34.69, "density_g_per_cm3": 5.903, "by_element": {"Y": {"coordination": 6.9, "bond_A": 2.27, "bader_charge_e": 2.26, "mean_born_charge_e": 4.0, "shift_against_O_pm_per_MV_per_cm": 1.01, "shift_against_O_pm_per_percent_of_strain": -1.56}, "Zr": {"coordination": 6.7, "bond_A": 2.146, "bader_charge_e": 2.69, "mean_born_charge_e": 5.3, "shift_against_O_pm_per_MV_per_cm": 0.88, "shift_against_O_pm_per_percent_of_strain": -0.97}, "O": {"coordination": 3.4, "bond_A": 2.152, "bader_charge_e": -1.35, "mean_born_charge_e": -2.64}, "F": {"coordination": 2.9, "bond_A": 2.237, "bader_charge_e": -0.82, "mean_born_charge_e": -1.54, "shift_against_O_pm_per_MV_per_cm": -0.83, "shift_against_O_pm_per_percent_of_strain": 1.14}}, "largest_shear_stress_that_the_held_shape_leaves_GPa": 0.4, "anions'_mean_polar_shift_A": 0.279, "vacancies'_and_guest_anions'_sites": [{"what": "F", "bonded_sites": ["Y", "Zr", "Zr"], "nearest_dopant_A": 2.2}, {"what": "F", "bonded_sites": ["Y", "Zr", "Zr"], "nearest_dopant_A": 2.0}, {"what": "F", "bonded_sites": ["Zr", "Zr", "Zr"], "nearest_dopant_A": 3.5}, {"what": "F", "bonded_sites": ["Y", "Zr", "Zr"], "nearest_dopant_A": 2.0}], "effective_polar_frequency_per_cm": 299, "ions'_part_of_the_permittivity_33": {"linear": 21.2, "between fields of ±1 MV/cm": 21.2}, "with_the_ions_clamped": {"e33_C_per_m2": 0.57, "C33_GPa": 402}, "ions'_part_of_e33_C_per_m2": {"linear": -1.94, "between strains of ±0.5%": -1.94}}}, "tetragonal (P4₂/nmc)": {"mean_static_permittivity": {"r²SCAN+rVV10": 45.0, "r²SCAN": 60.8, "PBEsol": 49.0, "LDA": 39.3, "HSE06": 39.8}, "static_permittivity's_principal_values": {"r²SCAN+rVV10": [20.3, 47.9, 66.9], "r²SCAN": [20.2, 49.6, 112.8], "PBEsol": [21.9, 51.0, 74.2], "LDA": [22.2, 45.3, 50.4], "HSE06": [20.6, 46.0, 52.7]}, "mean_optical_permittivity": {"r²SCAN+rVV10": 4.83, "r²SCAN": 4.8, "PBEsol": 5.26, "LDA": 5.28, "HSE06": 4.48}, "Hill_bulk_and_shear_moduli_GPa": {"r²SCAN+rVV10": [175, 65]}, "gap_eV": {"r²SCAN+rVV10": 4.65, "r²SCAN": 4.67, "PBEsol": 4.1, "LDA": 4.09, "HSE06": 5.8}, "lattice_constants_A": {"r²SCAN+rVV10": [5.226, 5.128, 5.131], "r²SCAN": [5.251, 5.141, 5.143], "PBEsol": [5.206, 5.115, 5.119], "LDA": [5.138, 5.073, 5.077], "HSE06": [5.231, 5.134, 5.127]}, "share_of_Hf_and_Zr_with_eight_bonds_of_those_that_vacancies_allow": {"r²SCAN+rVV10": 0.79, "r²SCAN": 0.71, "PBEsol": 0.79, "LDA": 0.93, "HSE06": 0.54}, "what_explains_them_in_r²SCAN+rVV10": {"volume_per_cation_site_A3": 34.38, "density_g_per_cm3": 5.956, "by_element": {"Y": {"coordination": 7.5, "bond_A": 2.288, "bader_charge_e": 2.28, "mean_born_charge_e": 4.0, "shift_against_O_pm_per_MV_per_cm": 1.48}, "Zr": {"coordination": 6.5, "bond_A": 2.15, "bader_charge_e": 2.7, "mean_born_charge_e": 5.36, "shift_against_O_pm_per_MV_per_cm": 2.63}, "O": {"coordination": 3.3, "bond_A": 2.161, "bader_charge_e": -1.35, "mean_born_charge_e": -2.66}, "F": {"coordination": 3.0, "bond_A": 2.248, "bader_charge_e": -0.82, "mean_born_charge_e": -1.57, "shift_against_O_pm_per_MV_per_cm": -1.46}}, "largest_shear_stress_that_the_held_shape_leaves_GPa": 0.2, "anions'_mean_tetragonal_shift_along_a_b_c_A": [0.26, 0.01, 0.05], "vacancies'_and_guest_anions'_sites": [{"what": "F", "bonded_sites": ["Y", "Zr", "Zr", "Zr"], "nearest_dopant_A": 2.1}, {"what": "F", "bonded_sites": ["Y", "Y", "Zr", "Zr"], "nearest_dopant_A": 2.1}, {"what": "F", "bonded_sites": ["Y", "Y", "Zr", "Zr"], "nearest_dopant_A": 2.1}, {"what": "F", "bonded_sites": ["Y", "Zr", "Zr", "Zr"], "nearest_dopant_A": 2.1}], "effective_polar_frequency_per_cm": 207, "ions'_part_of_the_permittivity_33": {"linear": 60.1, "between fields of ±1 MV/cm": 60.0}}}, "monoclinic (P2₁/c)": {"mean_static_permittivity": {"r²SCAN+rVV10": 18.6, "r²SCAN": 19.0, "PBEsol": 19.4, "LDA": 18.3, "HSE06": 18.4}, "static_permittivity's_principal_values": {"r²SCAN+rVV10": [15.9, 19.6, 20.3], "r²SCAN": [16.3, 19.9, 20.7], "PBEsol": [16.7, 20.4, 21.3], "LDA": [15.6, 19.2, 20.1], "HSE06": [16.1, 19.2, 19.9]}, "mean_optical_permittivity": {"r²SCAN+rVV10": 4.62, "r²SCAN": 4.59, "PBEsol": 5.01, "LDA": 5.0, "HSE06": 4.29}, "Hill_bulk_and_shear_moduli_GPa": {"r²SCAN+rVV10": [177, 83]}, "gap_eV": {"r²SCAN+rVV10": 4.29, "r²SCAN": 4.33, "PBEsol": 3.77, "LDA": 3.76, "HSE06": 5.48}, "lattice_constants_A": {"r²SCAN+rVV10": [5.349, 5.194, 5.24], "r²SCAN": [5.376, 5.213, 5.24], "PBEsol": [5.344, 5.19, 5.223], "LDA": [5.288, 5.146, 5.194], "HSE06": [5.363, 5.207, 5.218]}, "what_explains_them_in_r²SCAN+rVV10": {"angles_deg": [90.0, 90.0, 99.2], "volume_per_cation_site_A3": 35.92, "density_g_per_cm3": 5.7, "by_element": {"Y": {"coordination": 6.8, "bond_A": 2.255, "bader_charge_e": 2.26, "mean_born_charge_e": 3.94, "shift_against_O_pm_per_MV_per_cm": 0.5}, "Zr": {"coordination": 6.7, "bond_A": 2.143, "bader_charge_e": 2.68, "mean_born_charge_e": 5.22, "shift_against_O_pm_per_MV_per_cm": 0.58}, "O": {"coordination": 3.4, "bond_A": 2.151, "bader_charge_e": -1.35, "mean_born_charge_e": -2.6}, "F": {"coordination": 2.9, "bond_A": 2.22, "bader_charge_e": -0.81, "mean_born_charge_e": -1.52, "shift_against_O_pm_per_MV_per_cm": -0.04}}, "largest_shear_stress_that_the_held_shape_leaves_GPa": 0.2, "vacancies'_and_guest_anions'_sites": [{"what": "F", "bonded_sites": ["Y", "Zr", "Zr"], "nearest_dopant_A": 2.1}, {"what": "F", "bonded_sites": ["Y", "Zr", "Zr"], "nearest_dopant_A": 2.2}, {"what": "F", "bonded_sites": ["Y", "Zr", "Zr"], "nearest_dopant_A": 2.1}, {"what": "F", "bonded_sites": ["Y", "Zr", "Zr"], "nearest_dopant_A": 2.1}], "effective_polar_frequency_per_cm": 342, "ions'_part_of_the_permittivity_33": {"linear": 14.9, "between fields of ±1 MV/cm": 14.9}}}}, "changes": {"from": "ZrO2, stress-free", "the polar phase's mean static permittivity": {"r²SCAN+rVV10": -1.3, "r²SCAN": -1.3, "PBEsol": -1.4, "LDA": -1.1, "HSE06": -1.1, "methods_agree_on_the_sign": "yes"}, "the polar phase's e33, in C/m²": {"r²SCAN+rVV10": 0.29, "r²SCAN": 0.28, "PBEsol": 0.3, "LDA": 0.31, "HSE06": 0.29, "methods_agree_on_the_sign": "yes"}, "the polar phase's d33 with its plane clamped, in pm/V": {"r²SCAN+rVV10": 0.58, "r²SCAN": 0.57, "PBEsol": 0.66, "LDA": 0.69, "HSE06": 0.55, "methods_agree_on_the_sign": "yes"}, "the tetragonal phase's mean static permittivity": {"r²SCAN+rVV10": -3.7, "r²SCAN": 4.0, "PBEsol": -2.5, "LDA": -0.9, "HSE06": -12.5, "methods_agree_on_the_sign": "no"}, "the monoclinic phase's mean static permittivity": {"r²SCAN+rVV10": -1.2, "r²SCAN": -1.1, "PBEsol": -1.2, "LDA": -1.2, "HSE06": -0.8, "methods_agree_on_the_sign": "yes"}}, "r²SCAN+rVV10_structure_of_the_polar_phase": {"cell_A": [[10.591, 0.0, 0.0], [0.0, 10.201, 0.0], [0.0, 0.0, 10.274]], "fractional_positions": {"Y": "0.9930 0.9938 0.9935; 0.7643 0.4881 0.7370; 0.4911 0.4895 0.4999; 0.5172 0.2633 0.2436", "Zr": "0.9852 0.9901 0.5019; 0.0148 0.7556 0.7508; 0.0146 0.7559 0.2471; 0.9826 0.4931 0.9989; 0.9894 0.4902 0.4963; 0.0163 0.2599 0.7496; 0.0193 0.2582 0.2499; 0.7661 0.9936 0.7495; 0.7647 0.9851 0.2644; 0.7401 0.7692 0.0127; 0.7339 0.7558 0.5029; 0.7680 0.4926 0.2512; 0.7290 0.2739 0.9928; 0.7456 0.2591 0.4901; 0.4844 0.9955 0.9988; 0.4775 0.9706 0.5070; 0.5111 0.7627 0.7559; 0.5142 0.7564 0.2460; 0.4816 0.4977 0.0032; 0.5110 0.2622 0.7573; 0.2610 0.9925 0.7498; 0.2575 0.9855 0.2469; 0.2352 0.7559 0.9960; 0.2293 0.7517 0.5008; 0.2659 0.4900 0.7489; 0.2662 0.4904 0.2525; 0.2330 0.2644 0.0047; 0.2369 0.2575 0.5017", "O": "0.8605 0.8552 0.8746; 0.8814 0.8531 0.6265; 0.8658 0.8540 0.3797; 0.8798 0.8606 0.1319; 0.9351 0.5939 0.8235; 0.8222 0.5885 0.5506; 0.9372 0.5877 0.3135; 0.8172 0.5954 0.0699; 0.8709 0.3508 0.8742; 0.8920 0.3526 0.6168; 0.8737 0.3549 0.3710; 0.8803 0.3560 0.1235; 0.9290 0.0925 0.8070; 0.8126 0.0853 0.5644; 0.9335 0.0903 0.3198; 0.6156 0.8906 0.8790; 0.6265 0.8989 0.6284; 0.6119 0.8887 0.3794; 0.6361 0.9031 0.1299; 0.5850 0.6568 0.5987; 0.6825 0.6615 0.3206; 0.5682 0.6677 0.0677; 0.6114 0.3954 0.8758; 0.6345 0.3634 0.6219; 0.6344 0.3944 0.3710; 0.6338 0.4049 0.1182; 0.6809 0.1594 0.8168; 0.6832 0.1492 0.3268; 0.5743 0.1607 0.0557; 0.3643 0.8611 0.8760; 0.3806 0.8471 0.6287; 0.3629 0.8568 0.3775; 0.3871 0.8623 0.1262; 0.4362 0.5939 0.8247; 0.3145 0.5927 0.5763; 0.4315 0.5934 0.3106; 0.3173 0.5968 0.0720; 0.3669 0.3587 0.8758; 0.3799 0.3446 0.6299; 0.3620 0.3543 0.3750; 0.3769 0.3655 0.1198; 0.4317 0.0892 0.8162; 0.3214 0.0844 0.5672; 0.3229 0.0982 0.0800; 0.1207 0.8866 0.8666; 0.1337 0.8927 0.6206; 0.1115 0.8915 0.3719; 0.1404 0.8875 0.1248; 0.1847 0.6550 0.8209; 0.0656 0.6576 0.5727; 0.1804 0.6566 0.3243; 0.0652 0.6626 0.0674; 0.1175 0.3932 0.8757; 0.1359 0.3927 0.6249; 0.1191 0.3895 0.3754; 0.1315 0.4020 0.1263; 0.1802 0.1544 0.8283; 0.0707 0.1554 0.5718; 0.1877 0.1543 0.3226; 0.0724 0.1690 0.0784", "F": "0.8141 0.0995 0.0753; 0.6839 0.6636 0.8352; 0.5611 0.1483 0.5623; 0.4345 0.0803 0.3268"}}, "notes_on_the_results": {"doubts": ["In r²SCAN+rVV10, r²SCAN, PBEsol and HSE06 the tetragonal cell has distorted with the cell's own period, and only 54 to 79% of the Hf and Zr that could have eight bonds keep them. That can halve its permittivity."]}, "run_times": ["one phase's search with PET-MAD, and its r²SCAN+rVV10 relaxations in our DFT code, 6 runs (96 atoms): 951 to 5,298 s each on 8 vCPUs (AMD EPYC, Intel Xeon).", "r²SCAN+rVV10 relaxations and responses to fields and strains, for 3 phases, in our DFT code (96 atoms): 3,495 s on 16 vCPUs (AMD EPYC).", "the phases relaxed again in r²SCAN, in our DFT code, with steps from PET-MAD (96 atoms): 179 s on 8 vCPUs (AMD EPYC).", "r²SCAN relaxations and responses to fields and strains, for 3 phases, in our DFT code (96 atoms): 1,621 s on 16 vCPUs (AMD EPYC).", "the phases relaxed again in PBEsol, in our DFT code, with steps from PET-MAD (96 atoms): 124 s on 8 vCPUs (AMD EPYC).", "PBEsol relaxations and responses to fields and strains, for 3 phases, in our DFT code (96 atoms): 1,190 s on 16 vCPUs (Intel Xeon).", "the phases relaxed again in LDA, in our DFT code, with steps from PET-MAD (96 atoms): 184 s on 8 vCPUs (AMD EPYC).", "LDA relaxations and responses to fields and strains, for 3 phases, in our DFT code (96 atoms): 1,216 s on 16 vCPUs (AMD EPYC).", "HSE06 relaxations and responses to fields and strains, for 3 phases, in our DFT code (96 atoms): 339 s on one H200."]}